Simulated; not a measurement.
{"formula": "BaPd3Au9", "space_group": "C2/m", "property": "Bader charges", "method": {"name": "r²SCAN, with Bader's analysis of the density", "program": "our DFT code", "known_error": "In our tests on over 100 crystals, our DFT code's and VASP's mean charges of an element differed by 0.01 e in the median, and by about 0.3 e at most, in perchlorates, where our DFT code's match a calculation with all the electrons."}, "notes": ["Sites are numbered by element in the order of the structure's list, and are given only where an element's atoms differ by 0.05 e or more.", "A Bader charge is not an oxidation state: in a salt it's usually smaller, and in an alloy it also counts how the atoms share the space.", "Our own script averages the atoms' charges, and gives any maximum of the density on a bond between two like atoms of a non-metal or metalloid to those atoms.", "Electrons between the atoms, as in an electride, count as an atom's unless the density has a maximum there.", "The values leave out spin–orbit coupling."], "structure": {"cell": {"a": 5.664, "b": 13.308, "c": 7.055, "beta": 111.63}, "sites": [["Ba", "2a", 0, 0, 0], ["Pd", "2c", 0, 0, 0.5], ["Pd", "4e", 0.25, 0.25, 0], ["Au", "2d", 0, 0.5, 0.5], ["Au", "8j", 0.1077, 0.388, 0.2205], ["Au", "8j", 0.1441, 0.1766, 0.3461]], "relaxed_in": "r²SCAN", "starting_structure": "a calculated one from the Alexandria database"}, "values": {"mean_charges_e": {"Ba": 1.4, "Pd": -0.02, "Au": -0.15}, "charges_of_unlike_sites_e": {"Au1": -0.14, "Au2": -0.19, "Au3": -0.11}, "mean_basin_volumes_Å3": {"Ba": 22.9, "Pd": 16.0, "Au": 19.6}}, "ground_state": {"method": "r²SCAN", "program": "our DFT code", "energy_above_hull_meV_per_atom": 21, "magnetic_order": "none"}, "run_times": {"this_property": ["Our DFT code, r²SCAN single point with Bader charges (13 atoms, 420 k-points): 62 s on 16 vCPUs (Intel Xeon)."]}}